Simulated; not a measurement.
{"film": "Ni", "face": "Ni(111)", "precursor": "Ni(acac)2", "co_reactants": ["N2O"], "abbreviations": {"Hacac": "acetylacetone (enol), C5H8O2", "acac": "acetylacetonate, C5H7O2"}, "about": "A calculated cycle of thermal atomic layer deposition (ALD), in growth on one face of the film itself, so it says nothing of nucleation on another material. Its values are calculated, and use a measurement only where they say so. The precursor and the process may never have been tried, and volatility wasn't calculated. * marks an adsorbed species, (g) a gas and (s) a solid. Formulas show which atoms are joined, and no multiple bonds.", "caveat": "In rev-vdW-DF2's tests of this slab with Cl, CO and an adatom, a finer k-mesh than the energies' moved an energy of adsorption by up to 0.01 eV (0.8%), a wider cell (where the site was the same) by 0.007 eV (0.4%), and more held layers by 0.01 eV (0.6%), where the percentages are of those energies' mean size. r²SCAN+rVV10 makes the clean slab a stronger magnet than rev-vdW-DF2 does (0.81 μB an atom against 0.65), and can stand apart on it: counted from CH₄ and H₂, it puts a C atom 0.48 eV higher, against at most 0.13 on the pure metals without spin.", "series": ["Thermal ALD on Ni(111) with N2O, in which the metal's precursor changes", "Thermal ALD on Ni(111) from Ni(acac)2, in which the co-reactant changes", "Thermal ALD from Ni(acac)2 and N2O, in which the film or its face changes"], "conditions": "Ni(acac)2 at 10 Pa for 2 s, then N2O at 100 Pa for 10 s, each followed by 5 s in vacuum.", "method": {"slab": "The slab was cut from the crystal at rev-vdW-DF2's lattice (a = 3.497 Å), and is 6.1 Å thick, with its lowest 50% of atoms held. It's a magnet in rev-vdW-DF2, with up to 0.7 μB on an atom, and the learned potentials that proposed its structures take no spin.", "dft": "Plane-wave PAW DFT in our DFT code. Each adsorbed fragment and each step was calculated alone on a slab about 11 to 14 Å wide. Learned potentials proposed poses and paths, and rev-vdW-DF2 gave the structures and the adsorbates' harmonic vibrations. r²SCAN+rVV10, optB88-vdW and RPBE are single points on those. optB88-vdW is close kin to rev-vdW-DF2, so their agreement shows little. RPBE has no dispersion, and can leave a molecule unbound on those structures, which acts as a false barrier to its landing, so its kinetics means little for bulky precursors.", "network": "The steps were listed by rule: the loss of each ligand, the scissions of small fragments, chosen transfers of H and of ligands, and the ways to volatile products. A step outside that list may be faster. A metal complex or silane that any of our cycles doses is taken only in the pose in which it lands, even where a step makes it on the face. Some have a form that is lower by 0.2 to about 2 eV, so such a step can be far too slow. A larger ligand breaks down only by the one or two routes that a rough search with the learned potential PET-MAD found easiest, and takes H in one order. That choice matters: for one Ru precursor, adding other cycles' carbon fragments cut the growth 7 to 600 times, and the precursor's own deposition thousands of times.", "rates": "Harmonic transition-state theory, on the adsorbates' own modes less a saddle's lowest, with those under 50 cm⁻¹ raised to that, and ideal gases with their full entropy. There's no tunnelling, and equivalent paths count once. Diffusion and a molecule's landing in its adsorbed state are assumed to have no barrier. An atom joins or leaves a solid, with no barrier, as a bare adatom. On a flat face a lone one usually lies well above the solid, so the last ligand may leave more easily at a real step or island. A metal atom can also do so with one of the face's O, as at a kink, and in a further run with one halogen. Either can give etching, which may or may not be real. Where DFT's layers of a compound film's own elements, or of Al or Zn, gather into islands, atoms also pass straight between those and the solids, which can speed etching as well as growth, though a step's values are a lone adatom's. Other atoms first have to leave theirs.", "simulation": "Our own mean-field rate equations, with 15 sites a nm² and nothing fitted to measurements, ran from the clean face for up to 100 cycles. Residues can go on building up for thousands, so even a growth that isn't marked as still changing may later fall, or stop. By-products never return, one with a metal, Si or B but no C or H leaves no faster than its vapour pressure in that functional allows (where it isn't also a reactant, and the calculated solids and 100 Pa of O2 can make it up; RPBE's is often many powers of ten above the others', and can give false etching), and the face keeps its structure. In a cycle, residues stay on top and block the face, and a solid that their chemical potentials favour is only noted. The precursor was also run by itself, on the steps that all its cycles on this face share, and once more with its metal's carbides, nitrides, oxides and phosphides free to grow and one atomic layer of the film within reach. Any carbon of its own can also become graphite, with no barrier, in a third such run, and in no other. In those three its own O, and its N except on a nitride, are crowded as its other fragments are. No other solid has a surface of its own, so the model can miss the growth of an oxide that ends a real window. The cycles ended sooner only where they repeated exactly, or were very slow to integrate. Any others are marked as still changing if their deposit varied by over 5% plus 0.005 atoms a nm² in the last 30, unless they swing. A swing's mean can depend on the time steps. Bare foreign adatoms that are under 1e-20 a site name no solid, unless the face also holds islands of them, or bare carbon chains.", "crowding": "A fragment's binding weakens as in DFT's layers of it, or of one with the same two or more atoms other than H, and steeply beyond the densest, which a small cell can make too sharp for a large ligand. Any other, and NH3, is raised by the layer's spreading pressure times its van der Waals footprint, and if it's volatile by at most its binding. Any attraction in DFT's layers is left out, unless single atoms gather into islands. A gas with a calculated vapour pressure counts as volatile above 1e-4 Pa, a sharp switch that can itself start or stop the growth. Only this cycle's own layers lend their curves, so another cycle on this face may crowd the same fragment differently. A molecule that may lie on top of the layer takes almost no room, so one that evaporates slowly can pile up past a layer. A metal complex's saddle is raised as its reactants are, and any other by the mean of its two sides. There are no hydrogen bonds between unlike species, so NH3 and H2O are hindered too much. In 5678 of our rev-vdW-DF2 calculations of a fragment or a saddle in a layer of another, made after this rule was chosen, the mean rise was 0.52 eV, and 0.80 eV by this rule, whose mean error was 0.50 eV (77% of the rises' mean size). 40% of those layers were of O, CO, Cl or F, and 75% on pure metals. A full layer can jam, since a step's products need their whole size in it, which can give a false lack of growth. Growth can be very sensitive to those sizes: making one residue 7% smaller cut one cycle's a hundredfold, and giving fragments that differ only in H their own sizes, in place of one, moved some onsets by over 200 K, in several functionals alike. The model also assumes that H crowds only H, that bare metal atoms crowd only each other, that a co-reactant's own O, N, halogen, Si, B, Al or Zn species crowd only each other (but for O beside a halide or oxide precursor), and that all the rest crowd each other. In DFT's layers those groups do crowd each other. The assumption stands in for a real layer's defects and for reactions on top of it, so the groups' amounts can add up to more than a real face holds. One further run has a single group. Where a layer was calculated in two cells, and its lone fragment binds more strongly in the wider one than in the narrower, that gain is left out, as is any smaller repulsion."}, "checks_against_measurements": ["This model missed our pass mark against published processes (70% of each outcome right, and temperatures within 50 K, better than guessing their median and 75% in order). So did an earlier version, whose cases guided its changes. It ran at its own doses, on flat faces, and is fitted to no case, but wasn't built blind to any. Growth counted, self-limited or not, at any temperature that the paper tried, unless one foreign solid stayed favoured. The figures are rev-vdW-DF2's. Its new cases are too few for a pass. Of 6 processes that grew the metal, it grew it in 3, but all of those are just old cases with one more dose. In 6 that grew an oxide or a nitride, it grew no metal, but nothing else either. For 7 precursors, its temperatures of decomposition were a mean 219 K from the published ones (42% of the absolute temperature; +162 K with its sign), or 120 K (23%; +40 K) if their carbon can become graphite, against 85 K for guessing their median. Many of the published ones are only upper bounds, and one is disputed. On the old cases, which are no test of the changes, it grew the metal in 19 of the 24 that did (RPBE in 4, and rev-vdW-DF2 in 2 if every adsorbate crowds every other), and wrongly in 3 of the 11 that didn't. It was off by 78 K (16%; +58 K) in 18 lowest reported temperatures of growth, against 47 K for guessing, and by 267 K (50%; +255 K) in 8 of decomposition, or 126 K (24%; +37 K) with graphite, against 86 K. Temperatures outside 50 to 650 °C count as those ends, and without graphite 9 of the 15 precursors didn't decompose below 650 °C. Most of the processes that grew the metal burn the ligands of Ru, Rh or Ir, and none confirms the model's growth from a chloride, or of a silicide or an aluminide.", "The model also missed our pass mark on published processes for Co, Cu, Ni, Pt, W and four nitrides, with no silicide or aluminide among them. They were listed beforehand, but the model was then changed after runs on closely related cycles, and a few weren't calculated. In rev-vdW-DF2 it grew the metal in 13 of 15 that did (7 if every adsorbate crowds every other, and 4 in RPBE), though two of those were only a Cu precursor's own decomposition. The count stayed at 13 until more of nitrogen's steps were added, which made it 14, but that came after these results had been seen, so the gain is no test. It grew the metal in just 2 of 12 more that had been set aside as poorer tests. It grew a conducting nitride in 2 of 10 that did, and only from 450 °C. Of 28 that gave an oxide, another nitride or nothing, it wrongly grew the conductor in 11 (4 with that crowding), and nothing in 14. With O₂ or O₃ as the only co-reactant, all 12 processes of Co, Cu, Ni and W really gave oxides, but it gave the metal in 7. It was off by a mean 122 K (23% of the absolute temperature; +89 K with its sign) in 11 lowest reported temperatures of growth, most of all on the nitrides, against 79 K for guessing their median. In 11 temperatures of decomposition, many only bounds and none on Cu or Ni, it was off by 264 K (51%; +264 K), or 135 K (26%; +84 K) with graphite, against 66 K. Those figures count as 650 °C the 2 that didn't grow below that, and the 7 that didn't decompose (1 with graphite).", "Against the tabulated enthalpies of 26 whole reactions of 12 precursors (halides, carbonyls and RuO₄), for each molecule of precursor, the mean absolute error was 1.57 eV (47% of the mean size) in rev-vdW-DF2, 1.59 (47%) in r²SCAN+rVV10, 1.94 (57%) in optB88-vdW and 1.76 (52%) in RPBE. Every one was too far uphill in every method, so the methods' spread doesn't show this error. VASP repeated three of them in all but RPBE, and was a further 0.05 to 0.36 eV uphill (2% to 13% of the error). In rev-vdW-DF2, 93 differences between them of over 0.3 eV (5.1 on average) were 15% off, and 95% had the right sign. So rev-vdW-DF2 missed our pass mark (0.5 eV and 15%). For 3 that burn two precursors' ligands, the mean absolute error was 5.53 eV (8.9% of the mean size) in rev-vdW-DF2, 4.46 (7.1%) in r²SCAN+rVV10, 5.67 (9.1%) in optB88-vdW and 4.88 (7.8%) in RPBE. So rev-vdW-DF2 missed our pass mark (the same).", "Against 15 barriers of small molecules on Ru, Rh, Ir and NiAl, derived from measurements (three are those of functionals that match molecular beams, one of them RPBE), the mean absolute error was 0.41 eV (46% of the mean size) in rev-vdW-DF2, 0.50 (55%) in r²SCAN+rVV10, 0.35 (39%) in optB88-vdW and 0.16 (18%) in RPBE. On average rev-vdW-DF2 put the 7 from the gas 0.56 eV (77%) too low, the 5 splittings on the surface 0.29 eV (31%) too low and the 3 recombinations 0.28 eV (22%) too high. In rev-vdW-DF2, 29 differences between them of over 0.2 eV (0.87 on average) were 58% off, and 86% had the right sign. So rev-vdW-DF2 missed our pass mark (0.2 eV and 25%, with differences under 50% off and 85% right in sign). RPBE met it. Trends between faces are barely tested. No measured case had a halogen, a precursor or a large ligand, or was on Mo or a silicide.", "Against 9 binding energies of H, O and small molecules on Ru, Rh and Ir, derived from measurements, the mean absolute error was 0.33 eV (29% of the mean size) in rev-vdW-DF2, 0.49 (43%) in r²SCAN+rVV10, 0.33 (29%) in optB88-vdW and 0.29 (25%) in RPBE. In rev-vdW-DF2, all of them were too strong. RPBE's error is mostly that of NH₃ and two alkanes, which it binds too weakly or not at all. In rev-vdW-DF2, 7 differences between them of over 0.2 eV (0.61 on average) were 25% off, and 100% had the right sign. So rev-vdW-DF2 missed our pass mark (0.2 eV and 25%, with differences under 50% off and 85% right in sign). Trends between faces are barely tested. No measured case had a halogen, a precursor or a large ligand, or was on Mo or a compound."], "this_network": {"fragments": 67, "steps": {"with a saddle": 125, "with no saddle on their lowest proposed path": 2, "with an estimated top": 1}, "layers": 17}, "how_steps_are_given": "Each functional's list is the reaction energy and the barrier (electronic, in eV), and log10 of the rate constant per second at 200, 300 and 400 °C. All are for the bare face, and count from reactants that lie apart, so crowding changes them. A rate is the constant times each reactant's coverage, and a landing's is for one site at its dose's pressure. The bonds and the prefactor are rev-vdW-DF2's, and the prefactor goes with the electronic barrier at 300 °C. The lists of fastest steps rank only scissions, chosen transfers and desorption, and not additions or most other reverse steps, which may be faster.", "cycle": {"simulation": "rev-vdW-DF2's at 325 °C", "outcome": "self-limited growth", "its last cycle's balance for each Ni atom, to two figures, without traces but with side reactions, which an endless supply of gas can make huge": "Ni(acac)2(g) + 12 N2O(g) → Ni(s) + 5.4 CO2(g) + 0.26 HCN(g) + 4.3 CO(g) + 6.6 H2(g) + 12 N2(g) + 0.3 NO(g) + 0.28 H2O(g)", "route": "One closed route along that cycle's net flows, for one unit of Ni. Others run beside it, so its net reaction needn't be the balance.", "net": {"reaction": "Ni(acac)2(g) + 12 N2O(g) → Ni(s) + 6 CO2(g) + 4 CO(g) + 7 H2(g) + 12 N2(g)", "electronic energy, and free energy at 200, 300 and 400 °C with each gas at 1 bar, in eV": {"rev-vdW-DF2": [-20.67, -33.57, -35.81, -38.08], "r²SCAN+rVV10": [-20.95, -33.85, -36.09, -38.36], "optB88-vdW": [-21.99, -34.9, -37.13, -39.4], "RPBE": [-22.93, -35.83, -38.07, -40.34]}, "agreement": "The functionals agree on the sign at 300 °C, where they differ by up to 2.26 eV, or 6% of its mean size.", "by_other_methods": {"about": "Enthalpy at 298 K, partly from measurement. The gases and the solid's free atoms are in each method, in Gaussians, with rev-vdW-DF2's vibrations. The atoms condense by their elements' measured enthalpies of sublimation (CRC Handbook, 2000), and a compound forms from its elements in rev-vdW-DF2. It has no spin–orbit coupling, whose lowering of a heavy atom would put deposition further downhill. No rate or simulation uses it. Against the tabulated enthalpies of 12 reductions of gaseous halides and oxides by H₂, the mean absolute error was 0.46 eV (20% of the mean size) in ωB97M-V, 0.55 (23%) in ωB97M(2) and 0.35 (15%) in CCSD(T). So ωB97M-V missed our pass mark (0.5 eV and 15%). On the 26 reactions by which the slabs' methods were checked, the mean absolute error was 0.72 eV (21% of the mean size) in ωB97M-V, 0.85 (25%) in ωB97M(2) and 0.32 (9.4%) in CCSD(T). On the 3 that burn ligands, the mean absolute error was 1.68 eV (2.7% of the mean size) in ωB97M-V, 1.68 (2.7%) in ωB97M(2) and 0.32 (2.1%) in CCSD(T) (on the 1 that gave a value). No scored case had Rh or Ir. The double hybrid ωB97M(2) can break down on Ni and Co complexes: it gives 4.0 eV for Ni(CO)4 → Ni + 4 CO, over twice CCSD(T)'s 1.9. No scored case had Co.", "enthalpy_at_25_°C_eV": {"CCSD(T)": -31.98, "ωB97M-V": -31.82, "ωB97M(2)": -31.04}}}, "doses": [{"dose": "Ni(acac)2", "sum": "Ni(acac)2(g) → Ni(s) + 4 CO(g) + 7 H2(g) + 3 C2*", "steps": [{"step": "Ni(acac)2(g) → Ni(acac)2*", "rev-vdW-DF2": [-2.17, 0.0, 3.7, 3.7, 3.6], "r²SCAN+rVV10": [-2.93, 0.0, 3.7, 3.7, 3.6], "optB88-vdW": [-2.18, 0.0, 3.7, 3.7, 3.6], "RPBE": [1.53, 1.53, -20.2, -17.4, -15.4]}, {"step": "Ni(acac)2* → Ni(CH3C(O)CHC(CH2)O)(acac)* + H*", "rev-vdW-DF2": [-0.3, 0.44, 10.3, 10.9, 11.4], "r²SCAN+rVV10": [-0.62, 0.17, 13.0, 13.1, 13.1], "optB88-vdW": [-0.28, 0.49, 9.8, 10.5, 11.0], "RPBE": [-0.27, 0.43, 10.5, 11.1, 11.5], "bonds_at_the_saddle": "C–H 1.45 Å", "log10_prefactor": 14.8}, {"step": "Ni(CH3C(O)CHC(CH2)O)(acac)* → Ni(acac)* + CH3C(O)CHC(CH2)O*", "rev-vdW-DF2": [0.56, 0.98, 3.1, 5.0, 6.2], "r²SCAN+rVV10": [0.72, 1.06, 2.3, 4.2, 5.6], "optB88-vdW": [0.54, 0.96, 3.4, 5.2, 6.4], "RPBE": [-0.55, 0.63, 6.8, 8.0, 8.8], "bonds_at_the_saddle": "Ni–O 2.53 Å", "log10_prefactor": 13.6}, {"step": "Ni(acac)* → Ni(CH3C(O)CHC(CH2)O)* + H*", "rev-vdW-DF2": [-0.26, 0.46, 8.8, 9.4, 9.8], "r²SCAN+rVV10": [-0.41, 0.36, 9.8, 10.2, 10.5], "optB88-vdW": [-0.16, 0.6, 7.3, 8.1, 8.7], "RPBE": [0.6, 1.32, -0.3, 1.8, 3.3], "bonds_at_the_saddle": "C–H 1.45 Å", "log10_prefactor": 13.4}, {"step": "Ni(CH3C(O)CHC(CH2)O)* → Ni* + CH3C(O)CHC(CH2)O*", "rev-vdW-DF2": [0.57, 0.85, 4.1, 5.7, 6.8], "r²SCAN+rVV10": [0.6, 0.94, 3.2, 4.9, 6.1], "optB88-vdW": [0.65, 0.84, 4.2, 5.8, 6.8], "RPBE": [0.79, 0.92, 3.3, 5.0, 6.2], "bonds_at_the_saddle": "Ni–O 2.52 Å", "log10_prefactor": 13.1}, {"step": "CH3C(O)CHC(CH2)O* → CH2C(O)CHC(CH2)O* + H*", "times": "2", "rev-vdW-DF2": [-0.03, 0.59, 7.7, 8.6, 9.2], "r²SCAN+rVV10": [-0.01, 0.77, 5.8, 7.0, 7.9], "optB88-vdW": [0.06, 0.66, 7.0, 8.0, 8.7], "RPBE": [0.25, 0.73, 6.3, 7.4, 8.2], "bonds_at_the_saddle": "C–H 1.47 Å", "log10_prefactor": 13.8}, {"step": "CH2C(O)CHC(CH2)O* → CH2C(O)CHCO* + CH2*", "times": "2", "rev-vdW-DF2": [0.37, 0.98, 4.1, 5.8, 7.0], "r²SCAN+rVV10": [0.48, 1.06, 3.2, 5.1, 6.4], "optB88-vdW": [0.49, 1.02, 3.7, 5.4, 6.7], "RPBE": [0.43, 0.96, 4.3, 5.9, 7.1], "bonds_at_the_saddle": "C–C 2.04 Å", "log10_prefactor": 14.4}, {"step": "CH2C(O)CHCO* → CH2C(CH)O* + CO*", "times": "2", "rev-vdW-DF2": [-0.39, 0.61, 7.4, 8.5, 9.2], "r²SCAN+rVV10": [-0.12, 0.84, 4.9, 6.4, 7.5], "optB88-vdW": [-0.4, 0.62, 7.3, 8.4, 9.2], "RPBE": [-0.54, 0.52, 8.3, 9.2, 9.9], "bonds_at_the_saddle": "C–C 1.86 Å", "log10_prefactor": 13.8}, {"step": "CH2C(CH)O* → CH2CO* + CH*", "times": "2", "rev-vdW-DF2": [-0.19, 0.53, 8.0, 9.0, 9.7], "r²SCAN+rVV10": [0.01, 0.6, 7.3, 8.4, 9.2], "optB88-vdW": [-0.16, 0.54, 7.9, 8.9, 9.6], "RPBE": [-0.27, 0.49, 8.5, 9.4, 10.0], "bonds_at_the_saddle": "C–C 1.92 Å", "log10_prefactor": 13.7}, {"step": "CH2CO* → CO* + CH2*", "times": "2", "rev-vdW-DF2": [-0.88, 0.31, 10.5, 11.0, 11.4], "r²SCAN+rVV10": [-0.68, 0.43, 9.3, 10.0, 10.5], "optB88-vdW": [-0.85, 0.35, 10.2, 10.7, 11.1], "RPBE": [-0.93, 0.26, 11.1, 11.5, 11.8], "bonds_at_the_saddle": "C–C 1.73 Å", "log10_prefactor": 13.8}, {"step": "CO* → CO(g)", "times": "4", "rev-vdW-DF2": [2.01, 2.01, -4.7, -1.1, 1.4], "r²SCAN+rVV10": [2.03, 2.03, -4.9, -1.3, 1.2], "optB88-vdW": [1.93, 1.93, -3.9, -0.4, 2.0], "RPBE": [1.48, 1.48, 1.0, 3.6, 5.4], "log10_prefactor": 16.5}, {"step": "CH2* → CH* + H*", "times": "4", "rev-vdW-DF2": [-0.38, 0.29, 10.8, 11.2, 11.5], "r²SCAN+rVV10": [-0.29, 0.35, 10.0, 10.6, 11.0], "optB88-vdW": [-0.36, 0.31, 10.5, 10.9, 11.3], "RPBE": [-0.33, 0.32, 10.4, 10.9, 11.3], "bonds_at_the_saddle": "C–H 1.67 Å", "log10_prefactor": 13.7}, {"step": "2 CH* → C2H2*", "times": "3", "rev-vdW-DF2": [-0.32, 0.75, 5.0, 6.5, 7.4], "r²SCAN+rVV10": [-0.52, 0.66, 6.0, 7.3, 8.1], "optB88-vdW": [-0.28, 0.78, 4.6, 6.1, 7.2], "RPBE": [-0.31, 0.78, 4.7, 6.2, 7.2], "bonds_at_the_saddle": "C–C 1.90 Å", "log10_prefactor": 13.0}, {"step": "C2H2* → CHC* + H*", "times": "3", "rev-vdW-DF2": [0.31, 1.13, 2.9, 4.8, 6.1], "r²SCAN+rVV10": [0.29, 1.13, 2.9, 4.8, 6.2], "optB88-vdW": [0.34, 1.17, 2.4, 4.4, 5.8], "RPBE": [0.39, 1.24, 1.7, 3.9, 5.3], "bonds_at_the_saddle": "C–H 1.77 Å", "log10_prefactor": 14.7}, {"step": "CHC* → C2* + H*", "times": "3", "rev-vdW-DF2": [0.51, 1.3, 1.0, 3.1, 4.7], "r²SCAN+rVV10": [0.42, 1.28, 1.2, 3.3, 4.8], "optB88-vdW": [0.53, 1.35, 0.4, 2.6, 4.2], "RPBE": [0.57, 1.35, 0.4, 2.7, 4.3], "bonds_at_the_saddle": "C–H 1.46 Å", "log10_prefactor": 14.5}, {"step": "2 H* → H2*, with no saddle by assumption", "times": "7", "note": "Many starts of H2* fell apart as they relaxed on the learned potential PET-MAD, so the simulation lets it split and rejoin with no saddle, beside any path that has one. DFT didn't test that.", "reaction_energy_eV": {"rev-vdW-DF2": 0.82, "r²SCAN+rVV10": 0.85, "optB88-vdW": 0.79, "RPBE": 0.76}}, {"step": "H2* → H2(g)", "times": "7", "rev-vdW-DF2": [0.26, 0.26, 11.8, 12.2, 12.4], "r²SCAN+rVV10": [0.35, 0.35, 10.9, 11.4, 11.7], "optB88-vdW": [0.2, 0.2, 12.5, 12.7, 12.9], "RPBE": [0.0, 0.0, 13.0, 13.1, 13.1], "log10_prefactor": 14.4}, {"step": "Ni* → Ni(s)", "reaction_energy_eV": {"rev-vdW-DF2": -1.17, "r²SCAN+rVV10": -1.26, "optB88-vdW": -1.11, "RPBE": -1.05}}]}, {"dose": "N2O", "sum": "12 N2O(g) + 3 C2* → 6 CO2(g) + 12 N2(g)", "steps": [{"step": "N2O(g) → N2O*", "times": "12", "rev-vdW-DF2": [-0.61, 0.0, 5.1, 5.0, 5.0], "r²SCAN+rVV10": [-0.96, 0.0, 5.1, 5.0, 5.0], "optB88-vdW": [-0.61, 0.0, 5.1, 5.0, 5.0], "RPBE": [0.42, 0.42, -3.0, -2.2, -1.6]}, {"step": "N2O* → N2* + O*", "times": "12", "rev-vdW-DF2": [-2.68, 0.09, 11.8, 11.9, 12.1], "r²SCAN+rVV10": [-2.68, 0.01, 12.6, 12.6, 12.6], "optB88-vdW": [-2.78, 0.08, 11.9, 12.0, 12.1], "RPBE": [-2.91, 0.12, 11.4, 11.6, 11.8], "bonds_at_the_saddle": "N–O 1.41 Å", "log10_prefactor": 12.7}, {"step": "C2* + O* → CCO*", "times": "3", "rev-vdW-DF2": [-0.54, 1.76, -5.3, -2.1, 0.2], "r²SCAN+rVV10": [-0.28, 1.91, -7.0, -3.5, -1.0], "optB88-vdW": [-0.6, 1.76, -5.4, -2.1, 0.2], "RPBE": [-1.0, 1.76, -5.4, -2.1, 0.2], "bonds_at_the_saddle": "C–O 1.77 Å", "log10_prefactor": 13.4}, {"step": "CCO* → CO* + C*", "times": "3", "rev-vdW-DF2": [-0.28, 0.92, 3.3, 4.9, 6.0], "r²SCAN+rVV10": [-0.11, 1.04, 2.0, 3.9, 5.1], "optB88-vdW": [-0.22, 0.98, 2.6, 4.3, 5.5], "RPBE": [0.0, 1.12, 1.1, 3.1, 4.5], "bonds_at_the_saddle": "C–C 1.82 Å", "log10_prefactor": 13.0}, {"step": "N2* → N2(g)", "times": "12", "rev-vdW-DF2": [0.53, 0.53, 10.0, 10.9, 11.4], "r²SCAN+rVV10": [0.59, 0.59, 9.5, 10.4, 11.0], "optB88-vdW": [0.53, 0.53, 10.0, 10.9, 11.4], "RPBE": [0.09, 0.09, 13.0, 13.1, 13.1], "log10_prefactor": 15.6}, {"step": "C* + O* → CO*", "times": "3", "rev-vdW-DF2": [-1.17, 1.65, -4.0, -1.0, 1.2], "r²SCAN+rVV10": [-1.05, 1.74, -5.0, -1.8, 0.5], "optB88-vdW": [-1.19, 1.65, -4.0, -1.0, 1.2], "RPBE": [-1.51, 1.6, -3.4, -0.5, 1.6], "bonds_at_the_saddle": "C–O 1.83 Å", "log10_prefactor": 13.6}, {"step": "CO* + O* → CO2*", "times": "6", "rev-vdW-DF2": [1.13, 1.62, -3.8, -0.8, 1.4], "r²SCAN+rVV10": [1.22, 1.52, -2.7, 0.1, 2.1], "optB88-vdW": [1.07, 1.62, -3.7, -0.7, 1.4], "RPBE": [0.49, 1.59, -3.4, -0.5, 1.6], "bonds_at_the_saddle": "O–C 1.59 Å", "log10_prefactor": 13.5}, {"step": "CO2* → CO2(g)", "times": "6", "rev-vdW-DF2": [0.15, 0.15, 12.5, 12.6, 12.7], "r²SCAN+rVV10": [0.22, 0.22, 11.8, 12.0, 12.2], "optB88-vdW": [0.21, 0.21, 11.9, 12.1, 12.3], "RPBE": [-0.08, 0.0, 13.0, 13.1, 13.1], "log10_prefactor": 14.0}]}]}, "competing_reactions": {"fastest_steps_of_each_reactant_and_ligand": {"Ni(acac)2*": [{"step": "Ni(acac)2* → Ni(CH3C(O)CHC(CH2)O)(acac)* + H*", "values": "as above"}, {"step": "Ni(acac)2* → Ni(acac)* + acac*", "note": "Its lowest proposed path only rose, with no saddle, so the barrier is a lower bound for that path.", "rev-vdW-DF2": [0.31, 0.6, 7.4, 8.6, 9.4], "r²SCAN+rVV10": [0.21, 0.39, 9.7, 10.5, 11.1], "optB88-vdW": [0.26, 0.52, 8.3, 9.3, 10.0], "RPBE": [-0.87, 0.25, 11.2, 11.7, 12.1], "log10_prefactor": 13.9}, {"step": "Ni(acac)2* + O* → Ni(CH3C(O)CHC(CH2)O)(acac)* + OH*", "rev-vdW-DF2": [-0.08, 0.85, 5.6, 7.0, 8.0], "r²SCAN+rVV10": [-0.58, 0.44, 10.0, 10.6, 11.0], "optB88-vdW": [-0.09, 0.79, 6.2, 7.5, 8.4], "RPBE": [-0.09, 0.69, 7.3, 8.4, 9.2], "bonds_at_the_saddle": "C–H 1.48 Å, H–O 1.14 Å", "log10_prefactor": 14.5}, {"step": "Ni(acac)2* → Ni(acac)2(g)", "rev-vdW-DF2": [2.17, 2.17, -2.7, 1.5, 4.3], "r²SCAN+rVV10": [2.93, 2.93, -10.7, -5.2, -1.3], "optB88-vdW": [2.18, 2.18, -2.7, 1.4, 4.3], "RPBE": [-1.53, 0.0, 13.0, 13.1, 13.1], "log10_prefactor": 20.6}], "N2O*": [{"step": "N2O* → N2* + O*", "values": "as above"}, {"step": "N2O* → N2O(g)", "rev-vdW-DF2": [0.61, 0.61, 10.2, 11.3, 12.0], "r²SCAN+rVV10": [0.96, 0.96, 6.4, 8.2, 9.4], "optB88-vdW": [0.61, 0.61, 10.1, 11.2, 12.0], "RPBE": [-0.42, 0.0, 13.0, 13.1, 13.1], "log10_prefactor": 16.6}, {"step": "N2O* → NO* + N*", "rev-vdW-DF2": [-1.65, 0.34, 9.8, 10.4, 10.9], "r²SCAN+rVV10": [-1.28, 0.63, 6.8, 7.9, 8.7], "optB88-vdW": [-1.63, 0.37, 9.5, 10.2, 10.7], "RPBE": [-1.65, 0.28, 10.5, 11.0, 11.4], "bonds_at_the_saddle": "N–N 1.61 Å", "log10_prefactor": 13.4}], "acac*": [{"step": "acac* → CH3C(O)CHC(CH2)O* + H*", "rev-vdW-DF2": [-0.05, 0.72, 7.3, 8.4, 9.2], "r²SCAN+rVV10": [-0.11, 0.85, 5.8, 7.2, 8.2], "optB88-vdW": [0.0, 0.74, 7.0, 8.2, 9.0], "RPBE": [0.05, 0.65, 7.9, 8.9, 9.7], "bonds_at_the_saddle": "C–H 1.47 Å", "log10_prefactor": 14.7}, {"step": "acac* + O* → CH3C(O)CHC(CH2)O* + OH*", "note": "Its lowest proposed path had no saddle. Any further barrier is the height of a pose on that path over the lowest one.", "rev-vdW-DF2": [0.17, 0.99, 3.4, 5.2, 6.5], "r²SCAN+rVV10": [-0.08, 0.99, 3.4, 5.2, 6.5], "optB88-vdW": [0.19, 0.96, 3.8, 5.5, 6.7], "RPBE": [0.23, 0.95, 3.9, 5.6, 6.8], "log10_prefactor": 13.9}]}, "the_precursor_alone": {"about": "One dose and purge of the precursor on the clean face at 400 °C, in rev-vdW-DF2's simulation.", "gases_given_off_less_taken_up_per_nm2": {"H2(g)": 11, "CO(g)": 6.3, "Ni(acac)2(g)": -1.6, "CH2CO(g)": 0.056}, "left_on_each_nm2": {"C2*": 4.7, "C*": 0.093}, "one_of_its_routes": "Ni(acac)2(g) → Ni(s) + 4 CO(g) + 7 H2(g) + 3 C2*", "steps": [{"step": "Ni(acac)2(g) → Ni(acac)2*", "values": "as above"}, {"step": "Ni(acac)2* → Ni(CH3C(O)CHC(CH2)O)(acac)* + H*", "values": "as above"}, {"step": "Ni(CH3C(O)CHC(CH2)O)(acac)* → Ni(acac)* + CH3C(O)CHC(CH2)O*", "values": "as above"}, {"step": "Ni(acac)* → Ni(CH3C(O)CHC(CH2)O)* + H*", "values": "as above"}, {"step": "Ni(CH3C(O)CHC(CH2)O)* → Ni* + CH3C(O)CHC(CH2)O*", "values": "as above"}, {"step": "CH3C(O)CHC(CH2)O* → CH2C(O)CHC(CH2)O* + H*", "times": "2", "values": "as above"}, {"step": "CH2C(O)CHC(CH2)O* → CH2C(O)CHCO* + CH2*", "times": "2", "values": "as above"}, {"step": "CH2C(O)CHCO* → CH2C(CH)O* + CO*", "times": "2", "values": "as above"}, {"step": "CH2C(CH)O* → CH2CO* + CH*", "times": "2", "values": "as above"}, {"step": "CH2CO* → CHCO* + H*", "times": "2", "rev-vdW-DF2": [-0.42, 0.43, 10.0, 10.6, 11.0], "r²SCAN+rVV10": [-0.39, 0.49, 9.4, 10.1, 10.6], "optB88-vdW": [-0.33, 0.55, 8.8, 9.6, 10.2], "RPBE": [-0.35, 0.49, 9.4, 10.0, 10.5], "bonds_at_the_saddle": "C–H 1.39 Å", "log10_prefactor": 14.4}, {"step": "CHCO* → CO* + CH*", "times": "2", "rev-vdW-DF2": [-0.83, 0.31, 10.2, 10.8, 11.2], "r²SCAN+rVV10": [-0.58, 0.49, 8.3, 9.2, 9.8], "optB88-vdW": [-0.88, 0.3, 10.3, 10.9, 11.2], "RPBE": [-0.91, 0.24, 10.9, 11.4, 11.7], "bonds_at_the_saddle": "C–C 1.80 Å", "log10_prefactor": 13.5}, {"step": "CO* → CO(g)", "times": "4", "values": "as above"}, {"step": "CH2* → CH* + H*", "times": "2", "values": "as above"}, {"step": "2 CH* → C2H2*", "times": "3", "values": "as above"}, {"step": "C2H2* → CHC* + H*", "times": "3", "values": "as above"}, {"step": "CHC* → C2* + H*", "times": "3", "values": "as above"}, {"step": "2 H* → H2*, with no saddle by assumption", "times": "7", "values": "as above"}, {"step": "H2* → H2(g)", "times": "7", "values": "as above"}, {"step": "Ni* → Ni(s)", "values": "as above"}]}, "by_thermodynamics": {"about": "Each reactant's most favourable overall reaction by itself or with the film, whatever its rate, among the calculated solids and this network's gases, by rev-vdW-DF2's free energy at 300 °C.", "Ni(acac)2": {"reaction": "Ni(acac)2(g) → Ni(s) + 9/2 C(s) + 2 CO2(g) + 7/2 CH4(g)", "electronic energy, and free energy at 200, 300 and 400 °C with each gas at 1 bar, in eV": {"rev-vdW-DF2": [-2.75, -5.83, -6.41, -6.97], "r²SCAN+rVV10": [-2.54, -5.63, -6.2, -6.77], "optB88-vdW": [-2.71, -5.79, -6.37, -6.93], "RPBE": [-3.05, -6.14, -6.71, -7.27]}, "agreement": "The functionals agree on the sign at 300 °C, where they differ by up to 0.51 eV, or 8% of its mean size."}, "N2O": {"reaction": "Ni(s) + N2O(g) → NiO(s) + N2(g)", "electronic energy, and free energy at 200, 300 and 400 °C with each gas at 1 bar, in eV": {"rev-vdW-DF2": [-1.77, -1.77, -1.76, -1.76], "r²SCAN+rVV10": [-2.92, -2.92, -2.91, -2.91], "optB88-vdW": [-2.06, -2.06, -2.05, -2.05], "RPBE": [-1.43, -1.43, -1.42, -1.42]}, "agreement": "The functionals agree on the sign at 300 °C, where they differ by up to 1.49 eV, or 73% of its mean size."}}, "decomposition_in_the_gas": {"method": "Single points in Gaussian bases in our DFT code, on PBE0-D3(BJ) structures, for the single steps that a search with the learned potential OrbMol-v2 found likeliest. Saddles have transition-state theory's rates, and bonds that break without one a ceiling, from rejoining at every collision. The rates are for 10 Pa of the vapour in 100 Pa of N2, and are forward ones alone, so less is lost where the products rejoin. Surfaces, chains and routes of several steps aren't counted, and can be far faster. Against 5 measured rates of silanes' and aluminium alkyls' eliminations at high pressure, the rates were off by a mean factor of 18.1 in ωB97M-V, 19.8 in PBE0-D3(BJ) and 86.0 in r²SCAN-D4. As free-energy barriers, in ωB97M-V, 8 differences between them of over 0.2 eV (0.68 on average) were 29% off, and 100% had the right sign. So ωB97M-V missed our pass mark (tenfold, with differences under 50% off and 85% right in sign). No transition metal's rate was checked, nor the slowing at low pressure. These rates aren't in the simulation.", "Ni(acac)2": {"fastest_at_400_°C": "Ni(acac)2 → Ni(acac)(CH3) + CH3C(O)CHCO", "doubts": ["Some of these results are doubtful; see the notes after them."], "log10 of a ceiling on the calculated channels' forward rate per second at 200, 300 and 400 °C": {"ωB97M-V": [-10.2, -6.0, -3.0], "PBE0-D3(BJ)": [-9.4, -5.3, -2.4], "r²SCAN-D4": [-10.0, -4.3, -0.3], "ωB97M(2)": [-12.4, -6.2, -1.9], "CCSD(T)": [-10.5, -4.7, -0.6]}, "notes_on_the_results": {"doubts": ["The fastest channel, Ni(acac)2 → Ni(acac)(CH3) + CH3C(O)CHCO, needs a change of spin, so its real rate may be lower by many powers of ten.", "ωB97M-V's barrier of Ni(acac)2 → Ni(acac)(CH3) + CH3C(O)CHCO is 31 kJ/mol above CCSD(T)'s 192 (both electronic), so the main value is unsure."]}}, "N2O": {"fastest_at_400_°C": "N2O → N2 + O", "doubts": ["Some of these results are doubtful; see the notes after them."], "log10 of a ceiling on the calculated channels' forward rate per second at 200, 300 and 400 °C": {"ωB97M-V": [-8.2, -5.2, -3.2], "PBE0-D3(BJ)": [-12.3, -8.5, -5.9], "r²SCAN-D4": [-14.2, -10.2, -7.3], "ωB97M(2)": [-8.5, -5.5, -3.4], "CCSD(T)": [-7.4, -4.6, -2.6]}, "notes_on_the_results": {"doubts": ["The fastest channel, N2O → N2 + O, needs a change of spin, so its real rate may be lower by many powers of ten."]}}}}, "simulated_growth": {"about": "Simulated every 25 °C. Growth is the metal's atoms a nm² in the last cycle, and counts from 0.15. It's unlimited, as in chemical vapour deposition, if it's over 30 or if a dose of the precursor by itself still deposits over a quarter as much after 200 to 1,900 s of it, on the shared steps, which lack any traps or routes that this cycle's add. That deposit may then still be changing, by tenfold or more. What one reactant deposits otherwise is named at about that share, and etching is a net loss of the metal. Such rates assume an endless supply of gas. Self-limited growth needn't be saturated, since the cycle may clear the residues that stop a reactant by itself. A window is where growth is self-limited, the metal's share of the deposit is within 9 at.% of the film's, the precursor doesn't go on depositing with its residues, and no foreign solid is named. One is named only if it's favoured at the end of every dose (in unlimited growth, of the precursor's), among the elements and the incomplete set of compounds, nearly all binary, that were calculated. The face also has to hold over one atom a nm² of each of its foreign elements, even if only in whole ligands, so a solid may be favoured within a window too. Of several, the one that gains most for each of its atoms is named, though another may be more stable. All four functionals put every checked deposition from a halide, a carbonyl or RuO4 too far uphill, by about half of its enthalpy's mean size, so a lack of growth, or etching, may be false even where they agree.", "doubt": "With no Hubbard U, rev-vdW-DF2 forms NiO from its elements with a static energy of -1.50 eV, 40% less in size than r²SCAN+rVV10's -2.51, so it may miss an oxide. The precursor's carbon has no sink in the model's main runs, so any that stays shuts the face, and limits the growth by assumption. A lack of deposition by the precursor alone, or a window's upper end, is therefore no sign that it's stable. In the other limit, if its carbon can also become graphite with no barrier, which may be too easy, the precursor alone first goes on depositing at 225 °C in rev-vdW-DF2. Only bare C atoms and chains become graphite, so any other fragments can jam the face, and delay that by over 100 K. Whether rev-vdW-DF2 has a window rests on which adsorbates are assumed to crowd each other.", "rev-vdW-DF2": {"outcomes": {"50 to 175 °C": "no growth of Ni, with solid C favoured", "200 to 225 °C": "self-limited growth, with solid C favoured", "250 to 650 °C": "self-limited growth"}, "°C": [100, 150, 200, 250, 300, 350, 400], "Ni in a cycle": [0.0058, 0.058, 0.26, 1.4, 1.7, 2.2, 2.5], "Ni from the precursor alone, with no sink for its carbon": [0, 0, 0, 0, 0, 0, 0], "Ni from the precursor alone, if its residues can form solids, and its carbon graphite, with no barrier": [0, 0, 0.069, 2.1, 30, 280, 1900], "still_changing_in_the_last_cycle": "200 °C", "earlier_cycles_that_did_grow_where_the_last_doesn't,_if_ten_or_more": {"175 °C": 63}, "C left in broken ligands by its first dose": [9.5, 9.5, 9.4, 9.0, 9.5, 9.5, 9.5], "at_175_°C_where_the_cycles_give_no_growth": {"left_on_each_nm2": {"O*": 4.1, "CHC*": 3.3, "NO*": 2.0, "N*": 1.3}, "most_limiting_step": "N2O* → N2* + O*, in the dose and purge of N2O. Its barrier on the bare face is 0.09 eV. Made ten times faster both ways, it raises the growth a few cycles later from 0.13 to 0.32, the most of 30 tried that pile up no residue. Over the last 20 of 200 more cycles the mean growth is 0.32 with that haste, and 0.093 without."}}, "r²SCAN+rVV10": {"outcomes": {"50 to 125 °C": "no growth of Ni, with solid C favoured", "150 to 225 °C": "self-limited growth, with solid C favoured", "250 to 650 °C": "self-limited growth"}, "°C": [100, 150, 200, 250, 300, 350, 400], "Ni in a cycle": [0, 0.65, 0.7, 1.6, 1.6, 1.8, 2.3], "Ni from the precursor alone, with no sink for its carbon": [0, 0, 0, 0, 0, 0, 0], "Ni from the precursor alone, if its residues can form solids, and its carbon graphite, with no barrier": [0, 0.014, 0.41, 8.4, 110, 990, 6300], "C left in broken ligands by its first dose": [8.1, 9.5, 9.5, 9.5, 9.5, 9.5, 9.5], "at_125_°C_where_the_cycles_give_no_growth": {"left_on_each_nm2": {"O*": 9.4, "NiO(acac)*": 2.0, "CH3C(C)O*": 0.17}, "most_limiting_step": "Ni(CH3C(O)CHC(CH2)O)* → Ni* + CH3C(O)CHC(CH2)O*, in the dose and purge of Ni(acac)2. Its barrier on the bare face is 0.94 eV. Made ten times faster both ways, it raises the growth a few cycles later from 0.00097 to 0.0055, the most of 8 tried that pile up no residue. Over the last 20 of 200 more cycles the mean growth is 0.011 with that haste, and 0.00092 without. It makes a bare adatom, which real growth may not need."}}, "optB88-vdW": {"outcomes": {"50 to 150 °C": "no growth of Ni, with solid C favoured", "175 to 225 °C": "self-limited growth, with solid C favoured", "250 to 650 °C": "self-limited growth"}, "°C": [100, 150, 200, 250, 300, 350, 400], "Ni in a cycle": [0.0067, 0.073, 0.4, 1.7, 1.8, 2.4, 2.8], "Ni from the precursor alone, with no sink for its carbon": [0, 0, 0, 0, 0, 0, 0], "Ni from the precursor alone, if its residues can form solids, and its carbon graphite, with no barrier": [0, 0.018, 0.35, 8.0, 100, 850, 5300], "C left in broken ligands by its first dose": [9.7, 9.5, 9.4, 9.4, 9.5, 9.5, 9.5], "at_150_°C_where_the_cycles_give_no_growth": {"left_on_each_nm2": {"O*": 6.3, "CHC*": 2.9, "CO*": 1.6, "C2H2*": 0.66}, "most_limiting_step": "N2O* → N2* + O*, in the dose and purge of N2O. Its barrier on the bare face is 0.08 eV. Made ten times faster both ways, it raises the growth a few cycles later from 0.073 to 0.17, the most of 28 tried that pile up no residue. Over the last 20 of 200 more cycles the mean growth is 0.17 with that haste, and 0.066 without."}}, "RPBE": {"outcomes": {"50 to 650 °C": "no growth of Ni"}, "°C": [100, 150, 200, 250, 300, 350, 400], "Ni in a cycle": [0, 0, 0, 0, 0, 0, 0], "Ni from the precursor alone, with no sink for its carbon": [0, 0, 0, 0, 0, 0, 0], "Ni from the precursor alone, if its residues can form solids, and its carbon graphite, with no barrier": [0, 0, 0, 0, 0, 0, 0], "C left in broken ligands by its first dose": [0, 0, 0, 0, 0, 0, 0], "at_400_°C_where_the_cycles_give_no_growth": {"left_on_each_nm2": {"O*": 4.8}}}, "rev-vdW-DF2, if every adsorbate crowds every other": {"50 to 100 °C": "no growth of Ni, with solid C favoured", "125 to 150 °C": "no growth of Ni", "175 to 400 °C": "no growth of Ni, with solid NiO favoured", "425 to 650 °C": "no growth of Ni"}}, "one_simulated_cycle": {"about": "Cycle 5 of rev-vdW-DF2's simulation at 325 °C, on each nm². Only the largest amounts are given.", "doses": [{"dose": "Ni(acac)2", "gases_given_off_less_taken_up": {"H2(g)": 12, "CO(g)": 7.6, "CO2(g)": 2.4, "Ni(acac)2(g)": -1.9, "H2O(g)": 0.52, "HCN(g)": 0.47, "CH2CO(g)": 0.035}, "left_after_its_purge": {"C2*": 3.7, "O*": 2.5, "CHC*": 0.52, "C*": 0.068}}, {"dose": "N2O", "gases_given_off_less_taken_up": {"N2O(g)": -22, "N2(g)": 21, "CO2(g)": 7.7, "NO(g)": 0.56, "CO(g)": 0.34, "H2(g)": 0.25, "HCN(g)": 0.013}, "left_after_its_purge": {"O*": 8.0, "CN*": 0.46}}]}, "simulated_window_up_to_400_°C": {"rev-vdW-DF2": "250 to 400 °C", "r²SCAN+rVV10": "250 to 400 °C", "optB88-vdW": "250 to 400 °C", "RPBE": "none", "agreement": "The functionals disagree on whether there is one.", "rev-vdW-DF2, if every adsorbate crowds every other": "none", "what the precursor's own deposition leaves of each window if its carbon can also become graphite with no barrier": {"rev-vdW-DF2": "none", "r²SCAN+rVV10": "none", "optB88-vdW": "none"}, "caveat": "Within rev-vdW-DF2's window, a long dose of the precursor by itself favours solid C. It might go on decomposing on that solid, which the model can't show, so a real window may end far lower.", "solids_within_a_cycle": "At 325 °C rev-vdW-DF2 favours solid C after Ni(acac)2, by 0.95 eV an atom. The model keeps such atoms on top, for another dose to remove, so a real film may be less pure, or that solid.", "self-limited growth, without the window's other conditions": {"rev-vdW-DF2": "200 to 400 °C", "r²SCAN+rVV10": "150 to 400 °C", "optB88-vdW": "175 to 400 °C", "RPBE": "none"}}}